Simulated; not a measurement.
{"formula": "Ba2MgAs2", "space_group": "P2_1/c", "property": "refractive index and optical absorption", "method": {"name": "r²SCAN+rVV10 by independent particles, moved to HSE06's gap, without excitons, local fields, phonons or spin–orbit coupling", "program": "dft", "known_error": "In our tests on 54 crystals with direct gaps over 1.2 eV, it missed the refractive index measured below the gap by 3% on average, while Abbe numbers were about a quarter too high, and absorption near the edge was often only half the measured."}, "notes": ["The onsets share the error of HSE06's gap. In our tests on 150 semiconductors to which it gave 1 to 4 eV, HSE06 missed the measured gap by 0.3 eV on average, and was up to about 1 eV too narrow in ionic ones.", "The remaining notes are on the crystal's structure and ground state.", "The gap in r²SCAN+rVV10 is typically 20 to 30% too narrow, by our tests."], "caution": "Some of these results are doubtful; see the notes after them.", "structure": {"cell": {"a": 9.72, "b": 8.106, "c": 8.154, "beta": 98.88}, "sites": [["Ba", "4e", 0.0799, 0.2256, 0.029], ["Ba", "4e", 0.33, 0.6469, 0.9457], ["Mg", "4e", 0.3822, 0.0831, 0.8501], ["As", "4e", 0.1364, 0.5621, 0.2472], ["As", "4e", 0.4132, 0.1361, 0.1839]], "relaxed_in": "r²SCAN+rVV10", "starting_structure": "a calculated one from the Alexandria database"}, "values": {"refractive_index_at_long_wavelengths": 2.85, "electronic_permittivity": 8.11, "refractive_index_at_589_nm": 3.6, "refractive_index_at_589_nm_by_polarisation": {"perpendicular to the ab plane": 3.38, "along a": 3.67, "along b": 3.75}, "birefringence_at_long_wavelengths": 0.088, "birefringence_at_589_nm": 0.37, "abbe_number": null, "onset_of_direct_absorption_at_1_per_μm_eV": 2.09, "onset_above_band_gap_eV": 0.07, "onset_of_direct_absorption_at_10_per_μm_eV": 2.33, "direct_absorption_at_589_nm_per_μm": 1.5, "efficiency_of_an_ideal_solar_cell_0.5_μm_thick_by_direct_absorption_percent": 20.0}, "ground_state": {"method": "r²SCAN+rVV10", "program": "dft", "energy_above_hull_meV_per_atom": 0, "magnetic_order": "none"}, "notes_on_the_results": {"notes": ["Every transition is moved up by 0.30 eV, which makes the least direct gap 2.07 eV, as in HSE06. The band gap in HSE06 is 2.02 eV, and without phonons nothing is absorbed between the two.", "The transition across r²SCAN+rVV10's least direct gap, at Γ, is forbidden or nearly so: its Kane energy 2|p|²/m is under 0.01 eV. The first transition at that point whose mean Kane energy is 1 eV or more lies 0.10 eV higher.", "Some polarisation reaches 1 per μm at 2.07 eV, and at 2.27 eV all of them do, a spread of 0.21 eV. The first polarisation lies along b and the last along c, 90° apart.", "Up to 9 eV, the mean ε₂, smoothed by 0.1 eV, has a peak of 12 at 3.9 eV.", "Light of 589 nm lies above the direct gap, so the index there is the real part of a complex one, which we haven't tested and which can change fast with the wavelength. The mean index rises by 0.5182 from 656 to 486 nm, for an Abbe number of 5.0, which doesn't count, since the crystal absorbs at or near those wavelengths.", "Sunlight (AM1.5G) offers 14.1 mA/cm² above the band gap of 2.02 eV, of which a film 500 nm thick on a mirror, with no reflection at its front, absorbs 12.6. With only the radiative loss of a perfect absorber with that gap, a film's efficiency would be 20.0%."]}, "run_times": {"this_property": ["HSE06 single point with band energies (20 atoms, 18 k-points, bands at 10 k-points): 38 s on 32 vCPUs (AMD EPYC).", "r²SCAN+rVV10 single point with independent-particle optics (20 atoms, 30 k-points, 270 bands, k·p interpolation between the k-points): 59 s on 16 vCPUs (AMD EPYC).", "r²SCAN+rVV10 single point with independent-particle optics (20 atoms, 30 k-points, 1 k-point for the optics, 79 empty bands): 21 s on 16 vCPUs (AMD EPYC).", "Together these used 42 vCPU-minutes."]}}